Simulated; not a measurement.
{"formula": "SrRhCu2", "space_group": "Pmmn", "property": "plasma frequency and Fermi velocity", "method": {"name": "r²SCAN", "program": "The DFT code and BoltzTraP2 26.3.1", "known_error": "In our tests on 28 metals, its plasma frequencies missed the measured ones by 13% in the median and were mostly too high, most of all in the magnets Fe and FeSn, at 1.7 and 2.6 times the measured."}, "notes": ["BoltzTraP2 interpolated the bands from 555 irreducible k-points. The sums over the Fermi surface are at 300 K, without spin–orbit coupling. The plasma frequency is Drude's, unscreened. All electrons are taken to have one mean free path λ, which isn't calculated. Correlations that make electrons heavier are left out."], "caution": "The crystal's structure or ground state is in some doubt; see the notes after the results.", "structure": {"origin_choice": 2, "cell": {"a": 4.22, "b": 6.75, "c": 5.577}, "sites": [["Sr", "2a", 0.25, 0.25, 0.113], ["Rh", "2b", 0.25, 0.75, 0.3564], ["Cu", "4e", 0.25, 0.0594, 0.5985]], "relaxed_in": "r²SCAN", "starting_structure": "a calculated one from the Alexandria database"}, "values": {"plasma_frequency_eV": 3.48, "rms_fermi_velocity_1e5_m_per_s": 4.66, "resistivity_times_mean_free_path_1e-16_ohm_m2": 20.2, "lowest_plasma_frequency_eV": 1.96, "highest_plasma_frequency_eV": 4.1, "resistivity_times_mean_free_path_along_best_axis_1e-16_ohm_m2": 14.3, "resistivity_times_mean_free_path_along_worst_axis_1e-16_ohm_m2": 65.0}, "ground_state": {"method": "r²SCAN", "program": "dft", "energy_above_hull_meV_per_atom": 53, "magnetic_order": "none"}, "notes_on_the_results": {"notes": ["The plasma frequency is 4.10 eV along b, 3.96 along a and 1.96 along c, with a root mean square of 3.48. On their own k-mesh, these sums have 0.42 states per eV and atom at the Fermi level.", "The resistivity times λ is 14.3 × 10⁻¹⁶ Ω m² along b, 15.9 along a and 65.0 along c, with a harmonic mean of 20.2.", "The remaining notes are on the crystal's structure and ground state.", "Another structure of this formula, one from Alexandria in space group R-3m, lies 13 meV per atom below the crystal."]}, "run_times": {"this_property": ["r²SCAN single point with band energies (8 atoms, 280 k-points, bands at 96 k-points): 42 s on 4 vCPUs (Intel Xeon).", "r²SCAN single point with band energies, 4 runs (8 atoms, 280 k-points): from 7 s (bands at 320 k-points) to 18 s (bands at 555 k-points) on 16 vCPUs, summing to 53 s.", "BoltzTraP2, band interpolation and Boltzmann transport, 3 runs (8 atoms, 5 bands): from 6 s (96 irreducible k-points) to 6 s (555 irreducible k-points) on 4 vCPUs (AMD EPYC), summing to 18 s.", "Together these used 18 vCPU-minutes."]}}